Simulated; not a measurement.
{"formula": "Ca5Au2Sn", "space_group": "I4/mcm", "property": "plasma frequency and Fermi velocity", "method": {"name": "r²SCAN", "program": "The DFT code and BoltzTraP2 26.3.1", "known_error": "In our tests on 28 metals, its plasma frequencies missed the measured ones by 13% in the median and were mostly too high, most of all in the magnets Fe and FeSn, at 1.7 and 2.6 times the measured."}, "notes": ["BoltzTraP2 interpolated the bands from 301 irreducible k-points. The sums over the Fermi surface are at 300 K, without spin–orbit coupling. The plasma frequency is Drude's, unscreened. All electrons are taken to have one mean free path λ, which isn't calculated. Correlations that make electrons heavier are left out."], "structure": {"cell": {"a": 7.948, "c": 14.763}, "sites": [["Ca", "4c", 0, 0, 0], ["Ca", "16l", 0.1732, 0.6732, 0.1403], ["Au", "8h", 0.3753, 0.8753, 0], ["Sn", "4a", 0, 0, 0.25]], "relaxed_in": "r²SCAN", "starting_structure": "a calculated one from the Alexandria database"}, "values": {"plasma_frequency_eV": 2.01, "rms_fermi_velocity_1e5_m_per_s": 3.06, "resistivity_times_mean_free_path_1e-16_ohm_m2": 41.0, "lowest_plasma_frequency_eV": 2.0, "highest_plasma_frequency_eV": 2.04, "resistivity_times_mean_free_path_along_best_axis_1e-16_ohm_m2": 41.0, "resistivity_times_mean_free_path_along_worst_axis_1e-16_ohm_m2": 41.1}, "ground_state": {"method": "r²SCAN", "program": "dft", "energy_above_hull_meV_per_atom": 13, "magnetic_order": "none"}, "notes_on_the_results": {"notes": ["The plasma frequency is 2.00 eV in the ab plane and 2.04 along c, with a root mean square of 2.01. On their own k-mesh, these sums have 0.48 states per eV and atom at the Fermi level.", "The resistivity times λ is 41.0 × 10⁻¹⁶ Ω m² in the ab plane and 41.1 along c, with a harmonic mean of 41.0."]}, "run_times": {"this_property": ["r²SCAN single point with band energies, 7 runs (16 atoms, 5×5×5 k-mesh): from 7 s (bands at 27 k-points) to 62 s (bands at 320 k-points) on 16 vCPUs, summing to 4.5 min.", "BoltzTraP2, band interpolation and Boltzmann transport, 4 runs (16 atoms): from 3 s (8 bands, 27 irreducible k-points) to 3 s (10 bands, 301 irreducible k-points) on 4 vCPUs (AMD EPYC), summing to 12 s.", "Together these used 73 vCPU-minutes."]}}